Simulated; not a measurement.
{"property": "adsorption energy", "adsorbate": "pyridine", "adsorbate_name": "pyridine", "adsorbate_formula": "C5H5N", "surface": "bare β-Mo₂N(001)", "series": ["Adsorption of aromatic rings on bare β-Mo₂N(001), changing the ring", "Adsorption of pyridine on the bare (100) faces of cubic nitrides and carbides, changing the compound"], "definition": "The energy of the slab with one adsorbate, less those of the relaxed clean slab and the free adsorbate, so that a negative one means binding. It has no zero-point, thermal or spin–orbit term.", "method": "Plane-wave PAW DFT, with a dipole correction and Gaussian smearing of 0.2 eV, extrapolated to none. r²SCAN+rVV10 relaxed the slabs at a cutoff of 570 eV with a shifted 2×2 mesh, and their energies are single points with a Γ-centred 3×3 mesh. rev-vdW-DF2 and vdW-DF2 each relaxed the lowest structure and its references again, with no search of its own (so a looser form may be lower in it) and with the slab scaled to its own lattice, at 510 eV (570 for vdW-DF2). The free adsorbate is in a box, at Γ with 0.01 eV of smearing, relaxed from a conformer that the learned potential OrbMol chose. The DFT code's cutoffs are the middle of a smooth edge, and its single points have its search for lower electronic states. The slab's runs have no spin, though r²SCAN+rVV10 would lower the clean one's free energy at this smearing by 0.04 eV by making it magnetic, which is probably an artefact.", "slab": "The slab was cut from the bulk crystal, with 4 atomic layers. The lowest 2 are held at the bulk's places. The best arrangements from annealing with the learned potential PET-MAD-S were at most 0.01 eV lower in DFT. Its cell has 64 Mo and 32 N, and one adsorbate on one side, which is 0.69 per nm².", "search": "The learned potential PET-MAD with D3 and another learned potential proposed poses from 240 starts and 64 further moves. DFT took a few steps in 10 trials, and went on to relax 2. The search was for the whole molecule, and didn't look for its reactions, whose products may lie much lower. Starts were put in contact, so a barrier may lie between the gas and a structure here.", "known_errors": "Against 5 measured energies of small molecules on RuO₂, IrO₂ and TiN, r²SCAN+rVV10 failed our check. It missed them by 0.47 eV on average (41% of their mean), mostly binding too strongly. The other methods' errors in the energies were 31% in rev-vdW-DF2, 17% in vdW-DF2 and 36% in RPBE. Against the RPA on its own structures, on Cu, Ru, Mo and TiN, r²SCAN+rVV10 bound molecules more strongly by 0.42 eV on average (44%, in 38 cases), and atoms and radicals by 0.45 eV (12%, in 17). rev-vdW-DF2 did so by 21% and 13%. In 70 random cases, two searches that were at least as thorough as this one differed by over 0.05 eV in five (by up to 1.2 eV, or about 50%), and in a sixth only one of them found a minimum with the molecule whole. So a lower structure is missed in a few per cent or more. In 25 cases, 1.3 to 2 times the area moved the energy by 0.02 eV on average (1%), and 0.19 at most. On ten metallic faces two more held layers moved CO's and O's energies by 0.06 eV on average (2%), and by 0.13 at most.", "notes": ["The energies here count from a higher, metastable form."], "adsorption_energy_eV": {"r²SCAN+rVV10": -3.05, "rev-vdW-DF2": -2.72, "vdW-DF2": -1.47}, "agreement": "The 3 functionals agree on the sign. They span 1.58 eV, or 52% of r²SCAN+rVV10's value.", "log10_of_the_desorption_rate_per_s": {"about": "Only an estimate, which takes the binding energy for the barrier. Its prefactor of 1e16 per second is assumed, and could be off by two or three powers of ten. Each 0.1 eV of error in the energy is about another, and r²SCAN+rVV10 mostly binds too strongly, so the true rate is probably higher, and may lie outside the range. A reaction may come first.", "150 °C": {"r²SCAN+rVV10": -20, "range_over_the_functionals": [-20, -2]}, "300 °C": {"r²SCAN+rVV10": -11, "range_over_the_functionals": [-11, 3]}}, "in_r²SCAN+rVV10": {"geometry": {"about": "A bond here is a distance within 0.4 Å of the sum of two covalent radii, or 0.3 Å with H.", "binding": "Its N is bonded to 1 Mo of the surface; 5 of its C are each bonded to 1 Mo of the surface.", "bonds_to_the_surface": {"adsorbate N (which had bonds to 2 C) to surface Mo (which had 2 N among its neighbours)": {"ang": [2.1], "bond_index_ICOBI": [0.57]}, "adsorbate C (which had bonds to 2 C and 1 H) to surface Mo (which had 2 N among its neighbours)": {"ang": [2.24], "bond_index_ICOBI": [0.56]}, "adsorbate C (which had bonds to 1 C, 1 H and 1 N) to surface Mo (which had 3 N among its neighbours)": {"ang": [2.45, 2.45], "bond_index_ICOBI": [0.29, 0.29]}, "adsorbate C (which had bonds to 2 C and 1 H) to surface Mo (which had 3 N among its neighbours)": {"ang": [2.45, 2.45], "bond_index_ICOBI": [0.31, 0.31]}}, "height_of_its_lowest_N_over_the_outermost_Mo_and_N_ang": 1.86, "its_most_changed_bonds_free_and_adsorbed_ang": {"C–C": [[1.388, 1.477], [1.388, 1.477], [1.389, 1.409], [1.389, 1.408]], "C–N": [[1.334, 1.405], [1.334, 1.405]]}, "largest_move_in_the_slab_but_for_H_ang": {"N": 0.48}, "shortest_distance_to_its_periodic_images_ang": 7.46}, "parts_of_the_energy_eV": {"straining_the_slab": 0.75, "straining_the_adsorbate": 1.6, "joining_the_two_in_those_shapes": -5.4}, "rVV10's_term_within_the_whole_eV": -0.63, "bader_charges_e": {"net_on_the_adsorbate's_atoms": -1.09, "at_its_closest_bonds_before_and_after": {"adsorbate N (which had bonds to 2 C)": [-1.24, -1.16], "surface Mo (which had 2 N among its neighbours)": [0.62, 0.99], "adsorbate C (which had bonds to 1 C, 1 H and 1 N)": [0.58, 0.24], "adsorbate C (which had bonds to 2 C and 1 H)": [-0.01, -0.19]}}, "dipole_of_the_free_adsorbate_debye": 2.27, "work_function_clean_and_covered_eV": [3.79, 3.71], "d_band_centre_of_the_clean_site_from_the_fermi_level_eV": {"Mo": -0.34}, "other_relaxed_structures": [{"binding": "Its N is bonded to 1 Mo of the surface; 5 of its C are each bonded to 1 Mo of the surface.", "closest_bonds": ["adsorbate N (which had bonds to 2 C) to surface Mo (which had 3 N among its neighbours), 2.16 Å", "adsorbate C (which had bonds to 1 C, 1 H and 1 N) to surface Mo (which had 2 N among its neighbours), 2.26 Å"], "energy_from_the_same_zero_eV": -2.97}], "structure": {"about": "In Å, from the slab's nearest atom, with z along the outward normal.", "cell_ang": [[12.014, 0.0, 0.0], [0.0, 12.014, 0.0], [0.0, 0.0, 27.0]], "adsorbate": ["C 2.49 -2.49 2.11", "C 2.80 -1.05 2.24", "C 1.77 -0.09 2.18", "N 0.41 -0.41 2.02", "C 0.09 -1.77 2.18", "C 1.05 -2.80 2.24", "H 3.14 -3.14 2.69", "H 3.74 -0.76 2.70", "H 1.95 0.92 2.55", "H -0.92 -1.95 2.55", "H 0.76 -3.74 2.70"], "nearest_atoms_of_the_slab": ["Mo 0.00 0.00 0.00", "Mo 2.93 -2.93 -0.03", "Mo -0.09 -3.01 0.08", "Mo 3.01 0.09 0.08", "N 1.47 -1.47 -0.15", "N 4.49 -4.49 0.33", "N -1.58 1.58 0.32", "N -1.58 -4.50 0.38", "N 4.50 1.58 0.38", "Mo -3.06 -2.96 -0.07", "Mo 2.96 3.06 -0.07", "Mo -0.04 -5.98 -0.06", "Mo 5.98 0.04 -0.06", "Mo -3.04 0.05 0.03", "Mo -0.05 3.04 0.03", "Mo 2.98 -5.97 0.02", "Mo 5.97 -2.98 0.02"]}}, "as_the_other_functionals_relaxed_it": {"rev-vdW-DF2": {"lattice_longer_by_percent": 0.3, "bond_from_its_N_to_Mo_ang": 2.11}, "vdW-DF2": {"lattice_longer_by_percent": 2.9, "bond_from_its_N_to_Mo_ang": 2.18}}, "orbital_levels_from_the_vacuum_eV": {"about": "An empty level within 1.2 eV of the vacuum is left out.", "r²SCAN+rVV10": {"free_adsorbate": {"highest_filled": -6.22, "lowest_empty": -1.66}}}, "runs_below": "They are those on the slab with its adsorbate, and any that ran out of memory. The references' had like inputs, and are left out with their warnings. The first steps were stopped after six on purpose, which the DFT code can call a failure.", "run_times": ["relaxations with a learned potential, and not DFT (107 atoms): 25 s on one shared H100.", "search for poses with the learned potential PET-MAD-S 1.6.0 and D3 (107 atoms): 1,073 s on 16 vCPUs (AMD EPYC).", "r²SCAN+rVV10 first steps from several poses in the DFT code, 3 runs (107 atoms): 601 to 1,052 s each on 8 vCPUs (AMD EPYC).", "r²SCAN+rVV10 relaxation, 2 runs (107 atoms): 455 to 579 s each on 8 vCPUs (Intel Xeon).", "r²SCAN+rVV10 single point, 2 runs (107 atoms): 870 to 1,607 s each on 16 vCPUs (Intel Xeon).", "rev-vdW-DF2 relaxation (107 atoms): 625 s on 8 vCPUs (Intel Xeon).", "rev-vdW-DF2 single point (107 atoms): 92 s on 16 vCPUs (AMD EPYC).", "vdW-DF2 relaxation (107 atoms): 766 s on 8 vCPUs (Intel Xeon).", "vdW-DF2 single point (107 atoms): 246 s on 16 vCPUs (Intel Xeon)."]}